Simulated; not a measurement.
{"formula": "YScPTe", "space_group": "R3m", "property": "optical response and colour of a metal", "method": {"name": "r²SCAN", "program": "dft", "known_error": "In our tests on 21 metals, its reflectance near 633 nm missed the measured one by 4 percentage points in the median, but by 19 to 28 in copper, TiN and AuAl₂, and in an earlier test by 38 in VN."}, "notes": ["The spectrum is that of independent particles, without local fields or spin–orbit coupling. The free electrons' damping isn't calculated, but taken as 0.1 eV. The transitions between bands are smeared by 0.1 eV, and their lifetimes, which would smooth peaks and dips, are left out.", "A reflectance is a flat surface's at normal incidence, and the colour is that of its mirror reflection in daylight. They and ε are means over polarisations. The film is free-standing and has that mean ε, and the sunlight is AM1.5G. The sphere is far smaller than the wavelength, and a value for a range is a mean over photon energy. The dip is the lowest clear local minimum from 390 to 750 nm, and its place is only rough.", "The lowest plasmon is taken as the first energy at which ε₁ rises through zero with an ε₂ under 2, or under 5 if that zero is sharp. The strongest peak of energy loss can lie far higher."], "structure": {"cell": {"a": 3.975, "c": 20.98}, "sites": [["Y", "3a", 0, 0, 0], ["Sc", "3a", 0, 0, 0.1946], ["P", "3a", 0, 0, 0.59], ["Te", "3a", 0, 0, 0.7689]], "relaxed_in": "r²SCAN", "starting_structure": "a calculated one from the Alexandria database"}, "values": {"unscreened_plasma_energy_of_free_electrons_eV": 2.98, "least_unscreened_plasma_energy_over_polarisations_eV": 1.41, "polarisation_of_plasmon_and_onset": "across c", "lowest_plasmon_eV": 0.92, "interband_onset_eV": 1.0, "width_of_clear_window_above_plasmon_eV": 0.09, "reflectance_percent": {"450 nm": 34, "550 nm": 31, "633 nm": 39, "650 nm": 39}, "permittivity_at_633_nm": {"ε1": 6.9, "ε2": 12}, "dip_in_reflectance": {"wavelength_nm": 560, "reflectance_percent": 31}, "interband_ε2": {"0.5 eV": 0.0, "0.75 eV": 0.01, "1 eV": 1.3, "1.25 eV": 6.5, "1.5 eV": 9.0, "2 eV": 11, "3 eV": 8.7, "5 eV": 7.3}, "colour_CIELAB": {"L*": 64, "a*": 5, "b*": -1, "C*": 5}, "sunlight_absorbed_by_an_opaque_piece_percent": 63, "daylight_through_a_10_nm_film_percent": 44, "width_of_hyperbolic_range_eV": 0.48, "absorption_of_a_small_sphere_in_water_um2_per_um3": {"400 to 700 nm": 11, "700 to 1350 nm": 4.8}, "mean_interband_ε2_from_800_to_2500_nm": 3.4}, "ground_state": {"method": "r²SCAN", "program": "dft", "energy_above_hull_meV_per_atom": 65, "magnetic_order": "none"}, "notes_on_the_results": {"notes": ["The free electrons' plasma energy is 2.98 eV (3.5 across c and 1.4 along c). The plasmon is given for light polarised across c, where the crystal conducts best. With the transitions between bands, the lowest plasmon lies at 0.92 eV, where that polarisation's ε₁ rises through zero and ε₂, with the free electrons' part, is 1.9. By axis, the lowest plasmons are: 0.92 eV across c and none under 8 eV (a zero at 0.34 eV is too damped) along c.", "Up to 8 eV, the mean ε₂ of the transitions between bands has local peaks of 12 at 1.9 eV, 12 at 3.8 eV and 8.5 at 6.0 eV. For light polarised across c, the ε₂ of the transitions between bands first reaches 1 at 1.00 eV. It stays under 1 from the plasmon up to 1.00 eV, which is a clear window of 0.09 eV, less than the transitions are smeared by.", "At 633 nm, depending on the polarisation, it reflects 36% across c and 44% along c, a contrast of 8 points.", "Between 0.5 and 5 eV, a small sphere of it in water absorbs with its most prominent peak at 0.84 eV, where its cross-section for each volume is 28 μm² per μm³ and ε is −3.5 + 2.1i for the polarisation that absorbs most. By 5 eV that cross-section has risen further, to 52. The sphere's plasmon needs ε₁ near −3.5 and a small ε₂.", "From 0.39 eV to 0.87 eV the crystal is hyperbolic: ε₁ is negative for one polarisation and positive for another, and in both larger in size than ε₂. The loss matters least at 0.56 eV, where ε is −26 + 6.8i across c and 11 + 1.1i along c. Its lower end is set by the positive ε₁, and just beyond it ε is 3.3 + 3.4i along c. Its upper end is set by the negative ε₁, and just beyond it ε is −1.6 + 1.9i across c."]}, "run_times": {"this_property": ["r²SCAN single point with independent-particle optics (4 atoms, 784 k-points, 60 bands, k·p interpolation between the k-points): 56 s on 4 vCPUs (AMD EPYC)."]}}